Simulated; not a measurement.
{"formula": "RuAsSe", "space_group": "P2_1", "property": "point defect", "of": {"defect": "interstitial H"}, "method": {"name": "r²SCAN supercell at one k-point, searched from several starting structures in PBEsol, corrected for its size, and set against HSE06's band edges", "program": "VASP 6.6.1, with our DFT code for the band edges and the permittivity, and pydefect 0.10.1 for the correction", "known_error": "Hydrogen's levels were 0.07 eV from measured ones on average in eight semiconductors; formation energies were 0.5 eV off for Schottky and Frenkel pairs, nearly all in halides, and a like calculation of neutral oxygen vacancies was 0.8 eV off."}, "notes": ["Charges from +1 to −1 were calculated, in a supercell of 72 atoms whose images lie 11.5 Å apart. There, at one mean-value k-point, away from Γ, VASP relaxed 15 defect structures with PBEsol, and then, with r²SCAN, the best at each charge that the defect held. A relaxation stops, often at its first step in the second functional, once it is predicted to gain under 4 meV more in the first or 8 meV in the second, and that gain is counted. One that runs out of steps may have up to 50 meV left. The size correction (after Kumagai and Oba) uses a static permittivity of 23 to 26 by axis.", "This method can miss carriers that trap themselves on low-spin Co in its oxides, so it may miss one on Ru here, and a shallow level may in truth be deep.", "H₂ is taken as no richer than at 1000 K and 1 bar, and all else is at 0 K.", "Only its likeliest places were calculated, so a lower one may have been missed. Only the nearest neighbours are listed, so longer bonds may be left out."], "values": {"host_band_gap_eV": 1.69, "stable_charges": [1, 0], "transition_levels": [{"charges": "+1/0", "above_valence_band_eV": 1.64, "below_conduction_band_eV": 0.05, "kind": "shallow donor"}], "formation_energy_with_fermi_level_at_valence_band_top_eV": {"+1": 0.56, "0": 2.2}, "formation_energy_with_fermi_level_in_mid_gap_eV": 1.4, "growth_for_these_energies": {"favours_the_defect": "most", "chemical_potentials_from_elements_at_0_K_eV": {"H": -0.71}, "in_equilibrium_with": ["H₂ gas at 1000 K and 1 bar"]}}, "structure": {"cell": {"a": 6.12, "b": 6.09, "c": 6.201, "beta": 112.98}, "sites": [["Ru", "2a", 0.2243, 0, 0.4571], ["Ru", "2a", 0.2247, 0.4985, 0.9591], ["As", "2a", 0.1553, 0.1397, 0.0737], ["As", "2a", 0.3501, 0.6332, 0.3758], ["Se", "2a", 0.1603, 0.3748, 0.5672], ["Se", "2a", 0.3461, 0.8808, 0.8799]], "relaxed_in": "r²SCAN", "starting_structure": "a calculated one from the Open Quantum Materials Database"}, "ground_state": {"method": "r²SCAN", "program": "our DFT code", "energy_above_hull_meV_per_atom": 33, "magnetic_order": "none"}, "notes_on_the_results": {"notes": ["Aligned by the mean electrostatic potential, HSE06's valence-band top lies 0.40 eV below r²SCAN's, and its conduction-band bottom 0.24 eV above r²SCAN's, whose gap is 1.04 eV with the supercell's settings. Unless it is said below, a deep level stays put while those edges move, so its depth changes by that edge's shift.", "The level (+1/0) is shallow: no deeper state of its electron was found by a search that began in PBEsol, and a hydrogen-like model with a calculated band mass of 2 free-electron masses binds it by roughly 0.045 eV.", "At a charge of +1, it has 1 Ru at 1.59 Å.", "The remaining notes are on the crystal's structure and ground state.", "The crystal lies 33 meV per atom above another structure of this formula, one from our own calculations in space group P2_1/c.", "At its size, the gap in r²SCAN is typically 20 to 40% too narrow, by our tests, and can be under half the real one."]}, "run_times": {"this_property": ["Our DFT code, r²SCAN single point (12 atoms, 48 k-points): 19 s on 4 vCPUs (Intel Xeon).", "Our DFT code, HSE06 single point with band energies (12 atoms, 72 k-points, bands at 6 k-points): 4.7 min on 16 vCPUs (Intel Xeon).", "Our DFT code, r²SCAN single point with band energies (12 atoms, 96 k-points, bands at 4 k-points): 29 s on 4 vCPUs (Intel Xeon).", "Our DFT code, r²SCAN DFPT Γ-point phonons, permittivity and Born charges with their ground state (12 atoms, 5×5×5 k-mesh, further k-points of its own for the field's response): 3.1 min on 16 vCPUs (Intel Xeon).", "pydefect, finite-size charge corrections, 15 runs: 1 to 3 s each on 4 vCPUs (Intel Xeon), summing to 30 s.", "Its runs, timed or not, include those on the perfect crystal, and any on an element, but not those behind its hull of competing phases."]}}